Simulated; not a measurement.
{"formula": "HfSnF6", "space_group": "Fm-3m", "property": "lattice thermal conductivity", "of": {"temperature_K": 300}, "method": {"name": "harmonic phonons by finite displacements in r²SCAN", "program": "Our DFT code for the forces and phonopy 4.13 for the interpolation, with our own scripts for the force constants and sums", "known_error": "In our tests of r²SCAN, 11 of 136 crystals with a measured structure had an imaginary mode, and in 7 crystals whose lowest mode was at 20i to 73i cm⁻¹, VASP's lay within 9 cm⁻¹ of it."}, "notes": ["The values leave out spin–orbit coupling.", "The remaining notes are on the crystal's structure and ground state.", "The gap of a halide in r²SCAN is typically 25 to 35% too narrow, by our tests.", "With spin–orbit coupling a gap in r²SCAN is usually too narrow, so it needn't be nearer the real one than the gap without."], "caution": "The crystal's structure or ground state is in some doubt; see the notes after the results.", "structure": {"cell": {"a": 8.804}, "sites": [["Hf", "4a", 0, 0, 0], ["Sn", "4b", 0.5, 0.5, 0.5], ["F", "24e", 0.2277, 0, 0]], "relaxed_in": "r²SCAN", "starting_structure": "a calculated one, made by putting other elements into a structure from the Materials Project or the Crystallography Open Database and relaxing it with the learned potential PET-OMat"}, "values": {"conductivity_W_per_m_K": null}, "ground_state": {"method": "r²SCAN", "program": "our DFT code", "energy_above_hull_meV_per_atom": 75, "magnetic_order": "none"}, "notes_on_the_results": {"notes": ["No conductivity was calculated, since the Boltzmann equation needs every phonon to be real.", "There are imaginary modes at 8 of the 8 wavevectors that were calculated. The lowest calculated mode is 73i cm⁻¹ at X. It has 64% of its kinetic energy on F and 32% on Hf, and moves the atoms mostly along the wavevector. F moves furthest. So the crystal would distort at 0 K, unless zero-point motion prevents it. Heat can make such a structure stable, which harmonic phonons can't show.", "The remaining notes are on the crystal's structure and ground state.", "The crystal lies 75 meV per atom above another structure of this formula, one built by analogy with a form of ZrSnF₆, in space group P2/c."]}, "run_times": {"this_property": ["Our DFT code, r²SCAN single point, 12 runs: from 9 s (8 atoms, 4×4×4 k-mesh) to 41 s (16 atoms, 32 k-points) on 4 vCPUs (AMD EPYC), summing to 3.9 min.", "Our DFT code, r²SCAN single point, 20 runs (32 atoms, 16 k-points): 14 to 26 s each on 16 vCPUs (AMD EPYC), summing to 5.8 min.", "Our DFT code, r²SCAN DFPT permittivity and Born charges with their ground state (8 atoms, 4×4×4 k-mesh, further k-points of its own for the field's response): 20 s on 4 vCPUs (AMD EPYC).", "phonopy, phonon spectrum and thermal properties from given force constants (8 atoms): 2 s on 4 vCPUs (AMD EPYC).", "phonopy, phonon density of states from given force constants (8 atoms): 4 s on 4 vCPUs (AMD EPYC).", "Together these used 1.8 vCPU-hours."]}}